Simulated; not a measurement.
{"formula": "CaSnS2", "space_group": "P2_1/m", "property": "phonon spectrum", "method": {"name": "harmonic phonons by finite displacements in r²SCAN+rVV10", "program": "The DFT code for the forces and phonopy 4.13 for the interpolation, with our own scripts for the force constants and sums", "known_error": "In our tests of r²SCAN on insulators without moments, the highest optical frequency at Γ, without any longitudinal shift, was typically 1.3% from the measured one (91 crystals) and the entropy at 298 K 1.2% (62), with nine in ten within about 6 and 4%, but one soft polar mode was 30% too low."}, "notes": ["The force constants are from frozen waves at 8 distinct wavevectors, on a superlattice that is at least 8 Å across.", "The LO–TO splitting is from Born charges and ε∞ found by perturbation theory with r²SCAN.", "The optical frequencies at Γ are without the shift of the longitudinal modes.", "The sums over the modes are given whether or not the crystal survives to each temperature, and leave out anharmonicity and thermal expansion.", "An instability between the calculated wavevectors could be missed, as could a weak one to a uniform strain.", "The Debye temperature is that of a Debye spectrum with the same mean frequency, and can lie far from the usual one, which rests on the sound waves.", "The dispersion's lines are in the reciprocal axes of the conventional cell, and run from Γ up to the wave that doubles the primitive cell. A point with * is interpolated, which is least sure for the lowest branches, and can make a real mode imaginary. At ζ = 0 the longitudinal modes have their shift for that direction. On a superlattice under 10 Å across, a low mode with * can be off by half or more, as one was in our test of HfVGe.", "Wavevectors q are in the reciprocal axes of the conventional cell.", "The values leave out spin–orbit coupling."], "caution": "Some of these results are doubtful; see the notes after them.", "structure": {"cell": {"a": 4.143, "b": 4.018, "c": 11.428, "beta": 95.87}, "sites": [["Ca", "2e", 0.2125, 0.25, 0.3777], ["Sn", "2e", 0.3073, 0.25, 0.8788], ["S", "2e", 0.1053, 0.25, 0.1388], ["S", "2e", 0.2886, 0.25, 0.6279]], "relaxed_in": "r²SCAN+rVV10", "starting_structure": "a calculated one from the Open Quantum Materials Database"}, "values": {"has_imaginary_modes": false, "highest_frequency_cm-1": 335, "optical_frequencies_at_gamma_cm-1": [49, 56, 67, 69, 69, 90, 99, 104, 153, 164, 171, 203, 212, 213, 213, 218, 219, 234, 235, 252, 294], "highest_longitudinal_frequency_at_gamma_cm-1": 335, "frequencies_at_zone_boundary_cm-1": {"q = (0, 0, 1/2)": [32, 32, 34, 35, 51, 71, 71, 77, 98, 104, 123, 154, 161, 171, 201, 208, 213, 216, 218, 219, 237, 239, 293, 335], "q = (1/2, 0, 1/2)": [46, 53, 67, 68, 90, 110, 143, 146, 146, 148, 172, 187, 188, 188, 216, 225, 226, 237, 241, 248, 252, 273, 278, 287], "q = (1/2, 0, 0)": [47, 54, 67, 68, 80, 110, 131, 145, 146, 149, 187, 189, 192, 195, 217, 225, 226, 237, 242, 242, 255, 261, 282, 283], "q = (0, 1/2, 1/2)": [50, 50, 82, 82, 107, 107, 146, 146, 151, 151, 180, 180, 191, 191, 222, 222, 235, 235, 240, 240, 261, 261, 283, 283], "q = (0, 1/2, 0)": [50, 50, 82, 82, 103, 103, 144, 144, 148, 148, 188, 188, 192, 192, 220, 220, 235, 235, 242, 242, 266, 266, 276, 276], "q = (1/2, 1/2, 0)": [56, 56, 78, 78, 93, 93, 126, 126, 140, 140, 164, 164, 166, 166, 181, 181, 212, 212, 225, 225, 234, 234, 262, 262], "q = (1/2, 1/2, 1/2)": [57, 57, 83, 83, 90, 90, 131, 131, 145, 145, 158, 158, 170, 170, 183, 183, 202, 202, 225, 225, 234, 234, 268, 268]}, "dispersion_cm-1": {"(ζ, 0, 0)": {"ζ = 0": [0, 0, 0, 49, 56, 68, 69, 69, 93, 99, 104, 153, 164, 171, 211, 212, 213, 218, 219, 233, 235, 247, 290, 294], "ζ = 1/8*": [24, 32, 40, 53, 59, 62, 77, 85, 101, 106, 130, 164, 165, 182, 197, 204, 211, 215, 222, 236, 248, 254, 288, 293], "ζ = 1/4*": [38, 50, 53, 60, 64, 84, 101, 105, 123, 133, 162, 180, 188, 192, 200, 204, 206, 209, 231, 240, 252, 264, 283, 293], "ζ = 3/8*": [46, 52, 63, 66, 76, 103, 123, 128, 140, 147, 183, 194, 194, 195, 205, 213, 217, 229, 239, 242, 255, 264, 280, 289], "ζ = 1/2": [47, 54, 67, 68, 80, 110, 131, 145, 146, 149, 187, 189, 192, 195, 217, 225, 226, 237, 242, 242, 255, 261, 282, 283]}, "(0, ζ, 0)": {"ζ = 0": [0, 0, 0, 49, 56, 67, 69, 70, 90, 99, 104, 164, 171, 198, 203, 212, 213, 218, 219, 234, 235, 252, 288, 294], "ζ = 1/8*": [24, 31, 48, 58, 59, 64, 76, 92, 97, 111, 126, 164, 172, 193, 206, 211, 214, 216, 218, 238, 248, 255, 287, 293], "ζ = 1/4*": [35, 50, 56, 74, 80, 88, 100, 111, 124, 133, 163, 172, 182, 192, 206, 208, 217, 222, 226, 242, 256, 263, 286, 289], "ζ = 3/8*": [45, 51, 74, 82, 95, 102, 127, 134, 140, 148, 180, 191, 196, 198, 203, 211, 227, 229, 239, 244, 263, 265, 277, 285], "ζ = 1/2": [50, 50, 82, 82, 103, 103, 144, 144, 148, 148, 188, 188, 192, 192, 220, 220, 235, 235, 242, 242, 266, 266, 276, 276]}, "(0, 0, ζ)": {"ζ = 0": [0, 0, 0, 49, 56, 69, 69, 71, 99, 104, 134, 153, 164, 171, 203, 212, 213, 213, 218, 219, 235, 236, 294, 335], "ζ = 1/8*": [9, 9, 18, 48, 54, 69, 69, 72, 99, 104, 133, 153, 163, 171, 203, 211, 213, 214, 218, 219, 235, 237, 294, 335], "ζ = 1/4*": [17, 18, 34, 44, 49, 70, 70, 75, 99, 104, 129, 153, 162, 171, 202, 209, 213, 215, 218, 219, 235, 238, 294, 335], "ζ = 3/8*": [25, 26, 40, 40, 47, 70, 71, 76, 98, 104, 125, 153, 162, 171, 201, 208, 213, 216, 218, 219, 237, 239, 293, 335], "ζ = 1/2": [32, 32, 34, 35, 51, 71, 71, 77, 98, 104, 123, 154, 161, 171, 201, 208, 213, 216, 218, 219, 237, 239, 293, 335]}}, "density_of_states": {"bin_width_cm-1": 20, "percent_of_modes": [0, 2, 8, 6, 9, 4, 7, 7, 6, 11, 12, 12, 7, 6, 3, 0, 0]}, "mean_frequency_cm-1": 167, "mean_frequency_by_element_cm-1": {"Ca": 181, "Sn": 86, "S": 201}, "debye_temperature_of_the_mean_frequency_K": 321, "widest_gap_cm-1": 0, "zero_point_energy_meV_per_atom": 31.1, "vibrational_free_energy_meV_per_atom": {"50 K": 30, "100 K": 26, "200 K": 7, "298 K": -24, "600 K": -160, "1000 K": -400}, "vibrational_entropy_J_per_K_mol_atoms": {"50 K": 4.1, "100 K": 11.9, "200 K": 25.2, "298 K": 34.2, "600 K": 51.1, "1000 K": 63.7}, "isochoric_heat_capacity_J_per_K_mol_atoms": {"50 K": 7.3, "100 K": 15.6, "200 K": 21.8, "298 K": 23.4, "600 K": 24.6, "1000 K": 24.8}, "isochoric_specific_heat_at_298_K_J_per_g_K": 0.42, "mean_on_site_force_constant_N_per_m": {"Ca": 86, "Sn": 71, "S": 82}, "rms_displacement_along_one_axis_at_298_K_Å": {"Ca": 0.098, "Sn": 0.127, "S": 0.098}, "rms_displacement_along_one_axis_at_0_K_Å": {"Ca": 0.052, "Sn": 0.046, "S": 0.054}, "rms_displacement_by_axis_at_298_K_Å": {"Ca": {"a": 0.101, "b": 0.098, "c": 0.093}, "Sn": {"a": 0.115, "b": 0.106, "c": 0.156}, "S": {"a": 0.102, "b": 0.094, "c": 0.097}}}, "ground_state": {"method": "r²SCAN+rVV10", "program": "dft", "energy_above_hull_meV_per_atom": 51, "magnetic_order": "none"}, "notes_on_the_results": {"notes": ["The zone's boundary is listed only where a wave doubles the cell. The softest mode there has 38% of its kinetic energy on Sn, 33% on S and 29% on Ca, and moves the atoms mostly along a.", "The spectrum has no gap wider than 6 cm⁻¹.", "The displacements are rough, since they rest on long waves that slide layers, chains or molecules past one another.", "The remaining notes are on the crystal's structure and ground state.", "Another structure of this formula, one built by analogy with a form of BaSnS₂, in space group P2_1/c, lies 9 meV per atom below the crystal.", "At its size, the gap in r²SCAN+rVV10 is typically 20 to 40% too narrow, by our tests, and can be under half the real one."]}, "run_times": {"this_property": ["r²SCAN+rVV10 single point, 65 runs: from 7 s (8 atoms, 288 k-points) to 25 s (16 atoms, 144 k-points) on 16 vCPUs, summing to 17 min.", "r²SCAN DFPT permittivity and Born charges with their ground state (8 atoms, 196 k-points, further k-points of its own for the field's response): 36 s on 16 vCPUs (AMD EPYC).", "phonopy, phonon spectrum and thermal properties from given force constants (8 atoms): 2 s on 4 vCPUs (AMD EPYC).", "phonopy, phonon density of states from given force constants (8 atoms): 2 s on 4 vCPUs (AMD EPYC).", "phonopy, phonon dispersion from given force constants (8 atoms): 2 s on 4 vCPUs (AMD EPYC).", "Together these used 4.6 vCPU-hours."]}}